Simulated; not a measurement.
{"formula": "Ag2WO4", "space_group": "Pnnm", "property": "the gap in a hybrid made for molecules, with unscreened exchange at long range", "method": {"name": "a long-range corrected hybrid, starting from the crystal as relaxed in r²SCAN", "program": "dft", "settings": {"hybrid": "CAM-B3LYP"}, "run_in": "CAM-B3LYP", "as_run": ["The DFT code calculated the crystal as relaxed in r²SCAN, with no atom moved, in CAM-B3LYP, which has 19% exact exchange at short range and 65% at long range, with parameters fitted to molecules."], "in_general": "CAM-B3LYP (Yanai et al., 2004) and LC-ωPBE (Vydrov and Scuseria, 2006) lack a crystal's screening. Spin–orbit coupling and zero-point motion are left out. Allowing for those, in our tests CAM-B3LYP's gaps were 1 to 3 eV too wide in semiconductors and main-group oxides, and LC-ωPBE's 4 to 5, reaching 5 and 7 with partly filled d shells. CAM-B3LYP was within about 1 eV in alkali halides and alkaline-earth fluorides. The DFT code gives the levels and the moments. Our own scripts find the band edges, taking levels between the k-mesh's points from a like hybrid of shorter range."}, "notes": ["The DFT code calculated the crystal as relaxed in r²SCAN, with no atom moved, in CAM-B3LYP, which has 19% exact exchange at short range and 65% at long range, with parameters fitted to molecules."], "structure": {"cell": {"a": 6.169, "b": 10.136, "c": 12.125}, "sites": [["Ag", "2a", 0, 0, 0], ["Ag", "2c", 0, 0.5, 0], ["Ag", "4e", 0, 0, 0.2818], ["Ag", "8h", 0.0117, 0.2456, 0.1491], ["W", "4f", 0, 0.5, 0.3558], ["W", "4g", 0.4858, 0.7262, 0], ["O", "4g", 0.2961, 0.3896, 0], ["O", "4g", 0.3391, 0.916, 0], ["O", "8h", 0.1655, 0.6535, 0.3896], ["O", "8h", 0.1823, 0.1748, 0.3867], ["O", "8h", 0.1857, 0.4228, 0.2637]], "relaxed_in": "r²SCAN", "starting_structure": "a calculated one from the Materials Project"}, "values": {"band_gap_by_CAM-B3LYP_in_eV": 6.01}, "notes_on_the_results": {"notes": ["Band gap (CAM-B3LYP): 6.01 eV, indirect, from a point near k = (0, 0.26, 0) to the zone-boundary point k = (0, 0.5, 0.5). At their nearest, the two edges' k-points lie 0.30 Å⁻¹ apart. The least direct gap is 6.03 eV, at a point near k = (0, 0.39, 0). r²SCAN's own gap is 1.87 eV, from a point near k = (0, 0.26, 0) to the zone-boundary point k = (0, 0.5, 0), and its least direct gap is 1.89 eV. Here k is in the reciprocal axes of the conventional cell."]}, "run_times": {"this_calculation": ["CAM-B3LYP single point (56 atoms, 8 k-points): 4.3 min on 32 vCPUs (Intel Xeon).", "The DFT code, double-range-separated hybrid single point with band energies (56 atoms, 8 k-points, bands at 6 k-points): 5.2 min on 32 vCPUs (AMD EPYC).", "Together these used 5.1 vCPU-hours."]}}